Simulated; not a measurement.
{"formula": "HfRhAs", "space_group": "Pnma", "property": "orbital make-up of the electronic states", "method": {"name": "r²SCAN, with Löwdin's projections of the states", "program": "our DFT code", "known_error": "In our tests on 61 crystals, our DFT code and VASP agreed within 0.05 eV on a centre and 1 point on a share nine times in ten, but another choice of orbitals often changes a share by 10 to 60% of itself, and typically moves a centre by 0.1 eV, or by 0.3 for an early metal's d and 0.7 for a metal's p."}, "notes": ["Our DFT code projects the states on free atoms' orbitals, made orthogonal by Löwdin's method, and our own script averages over energy, so counts and shares are approximate.", "A shell's centre is the mean energy of the middle 80% of its filled states, over all its element's atoms, and its marks are the means around their 10% and 90% points. Its count includes its share of the bonds, so a formally empty shell has one too.", "Energies are from the Fermi level, and states are counted down to −12 eV, or −17 for Hf 5d, As 4s and As 4p. A shell may have gaps between its marks, so its centre is a mean and needn't be a level. Weight in a distant band can pull a mark far out, and the centre too.", "Densities of states are of both spins, and are converged to about 5%, except beside narrow peaks and in dips. Those at the Fermi level are averaged over about 0.1 eV, so beside a steep edge they take in its tail.", "The rest of the states lies in shells that aren't named, such as most elements' outer s, or in no orbital, as between the atoms. Most metals' empty p shells aren't projected on, so their neighbours' counts and shares take in part of that weight.", "These states are calculated without spin–orbit coupling, which would split Hf 5d."], "caution": "The crystal's structure or ground state is in some doubt; see the notes after the results.", "structure": {"cell": {"a": 6.578, "b": 3.901, "c": 7.565}, "sites": [["Hf", "4c", 0.03, 0.25, 0.185], ["Rh", "4c", 0.1421, 0.25, 0.5646], ["As", "4c", 0.2527, 0.25, 0.8787]], "relaxed_in": "r²SCAN", "starting_structure": "a calculated one from the Open Quantum Materials Database"}, "values": {"filled_shells": {"Hf 5d": {"electrons_per_atom": 3.1, "centre_eV": -3.13, "lower_mark_eV": -8.3, "upper_mark_eV": -0.6}, "Rh 4d": {"electrons_per_atom": 8.3, "centre_eV": -3.02, "lower_mark_eV": -5.5, "upper_mark_eV": -1.0}, "As 4s": {"electrons_per_atom": 1.4, "centre_eV": -12.75, "lower_mark_eV": -13.4, "upper_mark_eV": -9.4}, "As 4p": {"electrons_per_atom": 3.6, "centre_eV": -5.02, "lower_mark_eV": -6.9, "upper_mark_eV": -1.7}}, "states_at_the_fermi_level_per_eV_per_atom": 0.06, "mean_states_per_eV_per_atom_in_ranges_from_the_fermi_level": {"−1.5 to 0 eV": 0.56, "−0.3 to 0 eV": 0.35, "0 to 0.3 eV": 0.045, "0 to 1.5 eV": 0.43}, "shares_at_the_fermi_level_percent": {"Rh 4d": 43, "Hf 5d": 41, "As 4p": 12, "As 4s": 1, "the rest": 4}, "states_at_the_fermi_level_per_eV_per_atom_of_its_element": {"Hf 5d": 0.074, "Rh 4d": 0.078, "As 4s": 0.001, "As 4p": 0.021}}, "ground_state": {"method": "r²SCAN", "program": "our DFT code", "energy_above_hull_meV_per_atom": 17, "magnetic_order": "none"}, "notes_on_the_results": {"notes": ["Within 1.5 eV of the Fermi level the density of states, per eV and atom and averaged over about 0.1 eV, is highest (0.78) at +0.75 eV. Within 1.5 eV of the Fermi level it is lowest (0.034) at +0.10 eV.", "The remaining notes are on the crystal's structure and ground state.", "The crystal lies 17 meV per atom above another structure of this formula, one from Alexandria in space group F-43m.", "The ground state's bands, in r²SCAN, touch or overlap only slightly, and that functional can close a real gap."]}, "run_times": {"this_property": ["Our DFT code, r²SCAN single point with density of states (12 atoms, 160 k-points, 1,530-point k-mesh for the density of states): 40 s on 16 vCPUs (AMD EPYC)."]}}